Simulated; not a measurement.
{"formula": "FeTiO3", "space_group": "Cmcm", "property": "refractive index and optical absorption", "method": {"name": "r²SCAN+U by independent particles, moved to HSE06's gap, without excitons, local fields, phonons or spin–orbit coupling", "program": "dft", "known_error": "We have no test on magnets, and in our tests on 54 other crystals with direct gaps over 1.2 eV, it missed the refractive index measured below the gap by 3% on average."}, "notes": ["In a magnet one shift for all transitions is crude, and those within an ion's own shell, which colour many such crystals, are missing.", "The onsets share the error of HSE06's gap. In our tests on 44 magnetic insulators of 3d metals, HSE06 missed the measured gap, mostly an edge of absorption, by 0.7 eV on average, and was usually too wide.", "The remaining notes are on the crystal's structure and ground state.", "In our tests on oxides, the gap in r²SCAN with a U missed measured ones by 0.5 eV on average, and was about as often too wide as too narrow.", "r²SCAN+U can choose the wrong magnetic order, or give one to a crystal that really has none."], "caution": "The crystal's structure or ground state is in some doubt; see the notes after the results.", "structure": {"cell": {"a": 5.336, "b": 10.399, "c": 5.336}, "sites": [["Fe", "4c", 0, 0.0873, 0.25], ["Ti", "4c", 0, 0.4349, 0.25], ["O", "4c", 0, 0.2695, 0.25], ["O", "8e", 0.2626, 0, 0]], "relaxed_in": "r²SCAN+U (U = 2.5 eV on Fe and 1.4 eV on Ti)", "starting_structure": "a calculated one from the Alexandria database"}, "values": {"refractive_index_at_long_wavelengths": 1.93, "electronic_permittivity": 3.74, "refractive_index_at_589_nm": 2.0, "refractive_index_at_589_nm_by_polarisation": {"along a": 1.95, "along b": 2.08, "along c": 1.97}, "birefringence_at_long_wavelengths": 0.129, "birefringence_at_589_nm": 0.123, "abbe_number": null, "onset_of_direct_absorption_at_1_per_μm_eV": 2.99, "onset_above_band_gap_eV": 0.53, "onset_of_direct_absorption_at_10_per_μm_eV": 3.03, "direct_absorption_at_589_nm_per_μm": 0, "efficiency_of_an_ideal_solar_cell_0.5_μm_thick_by_direct_absorption_percent": 3.1}, "measured": ["Measured on FeTiO3 (ilmenite, R-3): refractive index 2.7 (at 589 nm, in the basal plane)."], "ground_state": {"method": "r²SCAN+U", "program": "dft", "energy_above_hull_meV_per_atom": 76, "magnetic_order": "antiferromagnetic"}, "notes_on_the_results": {"notes": ["Every transition is moved up by 0.53 eV, which makes the least direct gap 2.51 eV, as in HSE06. The band gap in HSE06 is 2.46 eV, and without phonons nothing is absorbed between the two.", "The transition across r²SCAN+U's least direct gap is forbidden or nearly so: its Kane energy 2|p|²/m is under 0.01 eV. No transition at that point up to 3.0 eV higher has a mean Kane energy of 1 eV.", "Direct absorption that is under 1 per μm, but can still matter in a thick piece, begins at the least direct gap of 2.51 eV.", "Some polarisation reaches 1 per μm at 2.98 eV, and each has done so by 3.37 eV. But they don't all reach it at once until 3.54 eV. By axis, it is first reached at 2.98 eV along a, 3.36 eV along b and 3.01 eV along c.", "Up to 10 eV, the mean ε₂, smoothed by 0.1 eV, has peaks of 0.69 at 3.1 eV, 6.4 at 6.7 eV and 4.8 at 8.7 eV.", "The mean index rises by 0.0634 from 656 to 486 nm, for an Abbe number of 15.8, which doesn't count, since the crystal absorbs at or near those wavelengths.", "Sunlight (AM1.5G) offers 6.7 mA/cm² above the band gap of 2.46 eV, of which a film 500 nm thick on a mirror, with no reflection at its front, absorbs 1.6 by direct transitions. With only the radiative loss of a perfect absorber with that gap, a film's efficiency would be 3.1%.", "The remaining notes are on the crystal's structure and ground state.", "The crystal lies 76 meV per atom above another structure of this formula, one from the Materials Project in space group P-1."]}, "run_times": {"this_property": ["HSE06 single point with band energies (20 atoms, 24 k-points, bands at 5 k-points, spin-polarised): 72 s on 16 vCPUs (Intel Xeon).", "r²SCAN+U single point with independent-particle optics (20 atoms, 150 k-points, 75-point k-mesh for the optics, 195 bands, k·p interpolation between the k-points, spin-polarised): 82 s on 16 vCPUs (Intel Xeon).", "r²SCAN+U single point with independent-particle optics (20 atoms, 150 k-points, 1 k-point for the optics, 70 empty bands, spin-polarised): 33 s on 16 vCPUs (Intel Xeon).", "Together these used 50 vCPU-minutes."]}}